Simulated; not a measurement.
{"formula": "Er3Cu4Ge4", "space_group": "Immm", "property": "plasma frequency and Fermi velocity", "method": {"name": "r²SCAN", "program": "Our DFT code and BoltzTraP2 26.3.1", "known_error": "In our tests on 28 metals, its plasma frequencies missed the measured ones by 13% in the median and were mostly too high, most of all in the magnets Fe and FeSn, at 1.7 and 2.6 times the measured."}, "notes": ["BoltzTraP2 interpolated the bands from 454 irreducible k-points. The sums over the Fermi surface are at 300 K, without spin–orbit coupling. The plasma frequency is Drude's, unscreened. All electrons are taken to have one mean free path λ, which isn't calculated. Correlations that make electrons heavier are left out.", "The remaining notes are on the crystal's structure and ground state.", "Er is calculated as trivalent, with its 4f electrons held in the core, so their moment and levels are left out. Its PAW file is pslibrary's, regenerated with an added f projector that was set by agreement with VASP."], "structure": {"cell": {"a": 4.14, "b": 6.584, "c": 13.741}, "sites": [["Er", "2a", 0, 0, 0], ["Er", "4j", 0.5, 0, 0.3699], ["Cu", "8l", 0, 0.3101, 0.3307], ["Ge", "4h", 0, 0.1917, 0.5], ["Ge", "4i", 0, 0, 0.2168]], "relaxed_in": "r²SCAN", "starting_structure": "a measured one from the Crystallography Open Database"}, "values": {"plasma_frequency_eV": 3.23, "rms_fermi_velocity_1e5_m_per_s": 6.2, "resistivity_times_mean_free_path_1e-16_ohm_m2": 30.7, "lowest_plasma_frequency_eV": 2.57, "highest_plasma_frequency_eV": 3.97, "resistivity_times_mean_free_path_along_best_axis_1e-16_ohm_m2": 22.1, "resistivity_times_mean_free_path_along_worst_axis_1e-16_ohm_m2": 46.4}, "ground_state": {"method": "r²SCAN", "program": "our DFT code", "energy_above_hull_meV_per_atom": 0, "magnetic_order_without_4f_moments": "none"}, "notes_on_the_results": {"notes": ["The plasma frequency is 3.97 eV along a, 3.00 along b and 2.57 along c, with a root mean square of 3.23. On their own k-mesh, these sums have 0.18 states per eV and atom at the Fermi level.", "The resistivity times λ is 22.1 × 10⁻¹⁶ Ω m² along a, 32.3 along b and 46.4 along c, with a harmonic mean of 30.7."]}, "run_times": {"this_property": ["Our DFT code, r²SCAN single point with band energies, 5 runs (11 atoms, 240 k-points): from 9 s (bands at 77 k-points) to 27 s (bands at 454 k-points) on 16 vCPUs (AMD EPYC), summing to 91 s.", "BoltzTraP2, band interpolation and Boltzmann transport, 3 runs (11 atoms, 4 bands): from 4 s (77 irreducible k-points) to 5 s (454 irreducible k-points) on 4 vCPUs (AMD EPYC), summing to 13 s.", "Together these used 25 vCPU-minutes."]}}